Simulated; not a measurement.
{"formula": "K3CdF6", "space_group": "P2_1/c", "property": "magnetic ground state among collinear orders", "method": {"name": "r²SCAN", "program": "dft", "known_error": "On oxides and halides that come out as metals without a U in our tests, it told rightly whether a magnet has a net moment or is an antiferromagnet in 25 of 44, and gave moments to 32 of 38 that have no magnetic order. Its competing phases and elements may have used any of our builds. Put on one zero, their energies agreed within 0.13 meV per atom in nine of ten, but about one magnetic run in fifty ended in another state."}, "notes": ["The moments are spins alone, and a site's is that within a sphere whose radius is about 0.4 of its atom's shortest bond.", "A label such as F1 counts that element's sites, in the structure's order.", "Without a U, r²SCAN can turn an insulating oxide or halide with moments into a metal.", "r²SCAN can give a metal moments that are too large, or that the real one lacks, and can choose the wrong order."], "caution": "Some of these results are doubtful; see the notes after them.", "values": {"magnetic_order": "ferromagnetic", "kind_of_order_is_decided_in_this_method": false, "net_moment_μB_per_formula_unit": 1.0, "magnetisation_T": 0.065, "site_moments_μB": {"Cd": 0.2, "F1": 0.14, "F2": 0.11, "F3": 0.15}, "spin_polarisation_at_fermi_level_percent": -100, "whole_band_gap_of_the_insulating_spin_eV": 6.41, "list_of_orders": [{"order": "parallel spins", "energy_meV_per_magnetic_atom": 0}, {"order": "spins opposed in none of the Cd–Cd pairs at 6.21 Å, all at 6.27 Å and none at 6.53 Å", "energy_meV_per_magnetic_atom": 0.9}, {"order": "spins opposed in all of the Cd–Cd pairs at 6.21 Å, half at 6.27 Å and all at 6.53 Å", "energy_meV_per_magnetic_atom": 1.0}, {"order": "spins opposed in none of the Cd–Cd pairs at 6.21 Å, half at 6.27 Å and none at 6.53 Å", "energy_meV_per_magnetic_atom": 3.5}]}, "structure": {"cell": {"a": 6.208, "b": 6.533, "c": 10.696, "beta": 124.55}, "sites": [["K", "2a", 0, 0, 0], ["K", "4e", 0.2239, 0.0587, 0.7453], ["Cd", "2d", 0.5, 0, 0.5], ["F", "4e", 0.1761, 0.18, 0.4523], ["F", "4e", 0.2518, 0.7315, 0.4271], ["F", "4e", 0.3909, 0.0569, 0.276]], "relaxed_in": "r²SCAN", "starting_structure": "a calculated one from the Alexandria database"}, "ground_state": {"method": "r²SCAN", "program": "dft", "energy_above_hull_meV_per_atom": 20}, "notes_on_the_results": {"notes": ["By their coarse meshes of k-points, the list's energies can be several meV off.", "The polarisation is averaged over about 0.1 eV, and is negative since it favours the minority spin.", "The magnetic order is undecided, since the lowest states are too close to rank with confidence. One of them has opposed spins and no net moment, and the values are for another.", "This is the lowest state found from ten collinear starts. The list's distances and energies, per Cd, are from rougher runs with fewer k-points, on the structure relaxed from parallel spins. With the full k-points, and relaxed only where that promised a gain, the best other state lies 0.9 meV per Cd higher. The list leaves out further states, from +7.0 up.", "It is a half-metal, with its gap in the majority spin."]}}